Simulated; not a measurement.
{"formula": "La3AgSiSe7", "space_group": "P6_3", "property": "point defect", "of": {"defect": "La vacancy"}, "method": {"name": "r²SCAN supercell at one k-point, searched from several starting structures in PBEsol, corrected for its size, and set against HSE06's band edges", "program": "VASP 6.6.1, with our DFT code for the band edges and the permittivity, and pydefect 0.10.1 for the correction", "known_error": "This sort of defect wasn't checked systematically, but donors' levels deeper than 0.1 eV were 0.4 eV from measured ones on average, and anion vacancies' 0.6 eV, and localised holes were up to 0.8 eV too deep; formation energies were 0.5 eV off for Schottky and Frenkel pairs, nearly all in halides, and a like calculation of neutral oxygen vacancies was 0.8 eV off."}, "notes": ["Charges from +1 to −3 were calculated, in a supercell of 48 atoms whose images lie 10.9 Å apart. There, at one mean-value k-point, away from Γ, VASP relaxed 49 defect structures with PBEsol, and then, with r²SCAN, the best at each charge that the defect held. A relaxation stops, often at its first step in the second functional, once it is predicted to gain under 4 meV more in the first or 8 meV in the second, and that gain is counted. One that runs out of steps may have up to 50 meV left. The size correction (after Kumagai and Oba) uses a static permittivity of 15.5 to 16.1 by axis.", "At a charge of −1 or above, the vacancy's holes can bond the anions around it in many ways. So further starting structures brought those anions together, or moved one towards the empty site. The most promising new structures, if any, were also relaxed in r²SCAN, and count where it finds them clearly lower. A still lower one isn't ruled out. Much of the conduction-band bottom lies on La, whose 4f levels r²SCAN misplaces, so the defect's levels are less sure than usual.", "The remaining notes are on the crystal's structure and ground state.", "r²SCAN puts Cu's and Ag's filled d levels too high, so such a compound's gap is typically 0.6 to 1.1 eV too narrow, and can close."], "caution": "Some of these results are doubtful; see the notes after them.", "values": {"host_band_gap_eV": 2.36, "stable_charges": [1, -2, -3], "further_charges_may_be_stable": true, "transition_levels": [{"charges": "+1/-2", "above_valence_band_eV": 0.65, "below_conduction_band_eV": 1.71}, {"charges": "-2/-3", "above_valence_band_eV": 0.93, "below_conduction_band_eV": 1.43, "kind": "hole localised at the defect"}], "formation_energy_with_fermi_level_at_valence_band_top_eV": {"+1": 1.7, "-1": 3.13, "-2": 3.64, "-3": 4.57}, "formation_energy_with_fermi_level_in_mid_gap_eV": 1.03, "growth_for_these_energies": {"favours_the_defect": "most", "chemical_potentials_from_elements_at_0_K_eV": {"La": -6.11}, "in_equilibrium_with": ["elemental Se", "solid SiSe₂ from the Materials Project", "solid Ag₈SiSe₆ from Alexandria"]}, "opposite_growth": {"chemical_potentials_from_elements_at_0_K_eV": {"La": -4.35}, "in_equilibrium_with": ["elemental Ag", "elemental Si", "solid La₂Se₃ (structure by analogy)"], "adds_to_formation_energy_eV": 1.76}, "unpaired_electrons": {"+1": 0, "-2": 1, "-3": 0}}, "structure": {"cell": {"a": 10.9, "c": 6.103}, "sites": [["Ag", "2a", 0, 0, 0], ["La", "6c", 0.1247, 0.3578, 0.4606], ["Si", "2b", "1/3", "2/3", 0.8696], ["Se", "2b", "1/3", "2/3", 0.2381], ["Se", "6c", 0.0916, 0.266, 0.9745], ["Se", "6c", 0.1125, 0.5884, 0.7249]], "relaxed_in": "r²SCAN", "starting_structure": "a measured one from the Crystallography Open Database"}, "ground_state": {"method": "r²SCAN", "program": "our DFT code", "energy_above_hull_meV_per_atom": 0, "magnetic_order": "none"}, "notes_on_the_results": {"notes": ["Aligned by the mean electrostatic potential, HSE06's valence-band top lies 0.27 eV below r²SCAN's, and its conduction-band bottom 0.13 eV above r²SCAN's, whose gap is 1.96 eV with the supercell's settings. Unless it is said below, a deep level stays put while those edges move, so its depth changes by that edge's shift.", "The level (+1/−2) is where those two charges cross, but the charge 0 may be stable between them, since its hole might trap itself in so polar a crystal, and no distortion that would trap it was calculated. The charge of +1 may not be stable at all, since the state at a charge of 0 may lie lower. At the level (−2/−3) the hole is localised on a pair of Se that were 3.45 Å apart. Its energy is taken from the orbital that it empties, in the distorted cell with that orbital filled, since r²SCAN would spread it out, and moves with the valence-band top from r²SCAN to HSE06. In our tests holes that spread this far over their neighbours came out 0.2 to 0.3 eV too deep in a cell of the usual size.", "At a charge of −3, its 8 nearest Se (at first 3.05 to 3.27 Å away) move by up to 0.2 Å outwards and 0.1 Å inwards, and its nearest Ag (at first 3.44 Å away) moves about 0.15 Å inwards. At a charge of +1, one Se atom nearby moves 1.9 Å towards the site, and then has 2 Se at 2.42 Å. At a charge of −2 the defect has the localised hole. It is shared by two Se, which close from 3.45 to 3.27 Å and hold 29% and 17% of its orbital.", "At a charge of −1 it or the atoms near it can rearrange, but the best such structure that was found misses being stable by 0.14 eV where it comes nearest: one Se atom nearby moves 1.1 Å towards the site, and then has 1 Si at 2.38 Å, 1 Se at 2.43 Å and 1 La at 3.20 Å.", "The following capture's numbers are only for information, and aren't settled, since the carrier is loosely trapped, and in GaN such a one's emission came out 0.8 eV too low. At a charge of −2 the defect can capture an electron from the conduction-band bottom, which frees 1.43 eV. The atoms then move, by 3.0 amu^½ Å in mass-weighted distance, and give 0.32 eV to phonons, so the emission peaks at 1.11 eV. Of that relaxation, 0.10 eV is the correction for the cell's size, mostly for the ions' polarisation beyond it. The motion and its forces are only those within the cell. By the forces that set off that motion, the phonons' mean energy is 20 meV, and so the Huang–Rhys factor is 16. That makes the band 0.19 eV wide at half its height in the cold, and 0.31 eV at 300 K. The two states' parabolas cross 0.98 eV up, which is the classical barrier to capture without light. Any error in HSE06's gap passes into these energies.", "These further numbers aren't settled. A state at a charge of 0 isn't counted, since this method can't put a further, loosely held hole on the same footing as the trapped first one. If it is counted, then by r²SCAN's own states, at +1, 0, −1, −2 and −3, without the trapped one, the metastable (0/−1) lies 0.37 eV above the valence-band top, and (+1/−3) lies 0.72 eV above the valence-band top.", "With the Fermi level less than 0.84 eV below the conduction-band bottom its energy is below zero, so it would form until it had pushed the Fermi level back.", "The size correction reaches 2.1 eV, so the energy at a charge of −3 is less sure. Only the nearest neighbours are listed, so longer bonds may be left out.", "The remaining notes are on the crystal's structure and ground state.", "Its volume ends 8% larger than in the measured structure from which it began, which is beyond the usual error."]}, "run_times": {"this_property": ["Our DFT code, r²SCAN single point (24 atoms, 36 k-points): 45 s on 4 vCPUs (Intel Xeon).", "Our DFT code, HSE06 single point with band energies (24 atoms, 36 k-points, bands at 2 k-points): 6.8 min on 32 vCPUs (Intel Xeon).", "Our DFT code, r²SCAN single point with band energies (24 atoms, 45 k-points, bands at 4 k-points): 52 s on 4 vCPUs (Intel Xeon).", "Our DFT code, r²SCAN DFPT Γ-point phonons, permittivity and Born charges with their ground state (24 atoms, 45 k-points, further k-points of its own for the field's response): 3.1 min on 16 vCPUs (AMD EPYC).", "pydefect, finite-size charge corrections, 62 runs: 1 to 4 s each on 4 vCPUs (AMD EPYC), summing to 2.7 min.", "Its runs, timed or not, include those on the perfect crystal, and any on an element, but not those behind its hull of competing phases."]}}